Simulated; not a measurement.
{"formula": "Au4Ga2Sn", "space_group": "Cmmm", "property": "plasma frequency and Fermi velocity", "method": {"name": "r²SCAN", "program": "The DFT code and BoltzTraP2 26.3.1", "known_error": "In our tests on 28 metals, its plasma frequencies missed the measured ones by 13% in the median and were mostly too high, most of all in the magnets Fe and FeSn, at 1.7 and 2.6 times the measured."}, "notes": ["BoltzTraP2 interpolated the bands from 638 irreducible k-points. The sums over the Fermi surface are at 300 K, without spin–orbit coupling. The plasma frequency is Drude's, unscreened. All electrons are taken to have one mean free path λ, which isn't calculated. Correlations that make electrons heavier are left out."], "structure": {"cell": {"a": 7.6, "b": 10.097, "c": 3.562}, "sites": [["Au", "4g", 0.1949, 0, 0], ["Au", "4j", 0, 0.1951, 0.5], ["Ga", "4e", 0.25, 0.25, 0], ["Sn", "2c", 0.5, 0, 0.5]], "relaxed_in": "r²SCAN", "starting_structure": "a calculated one from the Alexandria database"}, "values": {"plasma_frequency_eV": 6.65, "rms_fermi_velocity_1e5_m_per_s": 9.95, "resistivity_times_mean_free_path_1e-16_ohm_m2": 11.6, "lowest_plasma_frequency_eV": 6.47, "highest_plasma_frequency_eV": 6.82, "resistivity_times_mean_free_path_along_best_axis_1e-16_ohm_m2": 10.8, "resistivity_times_mean_free_path_along_worst_axis_1e-16_ohm_m2": 12.2}, "ground_state": {"method": "r²SCAN", "program": "dft", "energy_above_hull_meV_per_atom": 67, "magnetic_order": "none"}, "notes_on_the_results": {"notes": ["The plasma frequency is 6.82 eV along c, 6.66 along a and 6.47 along b, with a root mean square of 6.65. On their own k-mesh, these sums have 0.33 states per eV and atom at the Fermi level.", "The resistivity times λ is 10.8 × 10⁻¹⁶ Ω m² along c, 12.0 along a and 12.2 along b, with a harmonic mean of 11.6."]}, "run_times": {"this_property": ["r²SCAN single point with band energies (7 atoms, 336 k-points, bands at 96 k-points): 13 s on 4 vCPUs (AMD EPYC).", "r²SCAN single point with band energies, 4 runs (7 atoms, 336 k-points): from 8 s (bands at 320 k-points) to 21 s (bands at 250 k-points) on 16 vCPUs, summing to 49 s.", "BoltzTraP2, band interpolation and Boltzmann transport, 3 runs (7 atoms, 6 bands): from 10 s (96 irreducible k-points) to 12 s (638 irreducible k-points) on 4 vCPUs (AMD EPYC), summing to 34 s.", "Together these used 16 vCPU-minutes."]}}